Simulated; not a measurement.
{"series": "RhO(chd)* → RhO* + chd* (chd is 1,3-cyclohexadiene, C6H8), on the clean faces of conductors", "what_changes": "the face", "about": "These values are gathered from the members' own records, and the series may have further members that aren't given here. A pair of members is compared in the methods that have both. The methods disagree on it if two put it in opposite orders, each by more than any stated margin, and it's otherwise too close to tell if one is within that margin. Signs are counted likewise. A percentage is null where the mean size is within the margin. Agreement between methods doesn't show that they're right.", "quantities": [{"quantity": "the reaction's energy, in eV", "methods_and_checks": ["Plane-wave PAW DFT. rev-vdW-DF2 made the structures and vibrations, from starts that learned potentials proposed, and r²SCAN+rVV10, optB88-vdW and RPBE are single points on those structures. optB88-vdW is close kin to rev-vdW-DF2, so their agreement shows little, and RPBE has no dispersion, so it binds large fragments too weakly. A star marks what is adsorbed. Each fragment is alone in its cell on a clean face, where a film that grows is crowded and rough. Energies are electronic, with no zero-point energy unless they say so. Against 9 binding energies of H, O and small molecules on Ru, Rh and Ir, derived from measurements, the mean absolute error was 0.33 eV (29% of the mean size) in rev-vdW-DF2, 0.49 (43%) in r²SCAN+rVV10, 0.33 (29%) in optB88-vdW and 0.29 (25%) in RPBE. In rev-vdW-DF2, all of them were too strong. RPBE's error is mostly that of NH₃ and two alkanes, which it binds too weakly or not at all. In rev-vdW-DF2, 7 differences between them of over 0.2 eV (0.61 on average) were 25% off, and 100% had the right sign. So rev-vdW-DF2 missed our pass mark (0.2 eV and 25%, with differences under 50% off and 85% right in sign). Trends between faces are barely tested. No measured case had a halogen, a precursor or a large ligand, or was on Mo or a compound. In all 26 whole reactions that were checked against tabulated enthalpies (of metal halides, carbonyls and RuO₄), all four methods put the way from the gaseous precursor to the film too far uphill, by a mean 1.6 to 1.9 eV a molecule (47% to 57% of the mean size). Their spread doesn't show this error, and how it's shared among the steps is unknown."], "members": [{"member": "Rh(100)", "rev-vdW-DF2": -0.06, "r²SCAN+rVV10": -0.08, "optB88-vdW": -0.04, "RPBE": 0.03}, {"member": "Rh(111)", "rev-vdW-DF2": 0.25, "r²SCAN+rVV10": 0.21, "optB88-vdW": 0.3, "RPBE": 0.72}, {"member": "Rh(211)", "note": "RhO(chd)* has a ring that lies on the slab, and holds its Rh by only one carbon, so it's well on the way to splitting.", "rev-vdW-DF2": -0.6, "r²SCAN+rVV10": -0.64, "optB88-vdW": -0.58, "RPBE": -0.69}], "agreement": {"margin": 0.05, "all methods but RPBE": {"on_each_member's_sign": {"agree": 2, "disagree": 0, "too_close_to_tell": 1}, "on_each_pair's_order": {"agree": 3, "disagree": 0}}, "all methods": {"on_each_member's_sign": {"agree": 2, "disagree": 0, "too_close_to_tell": 1}, "on_each_pair's_order": {"agree": 3, "disagree": 0}}, "r²SCAN+rVV10 against rev-vdW-DF2": {"on_each_member's_sign": {"agree": 3, "disagree": 0}, "on_each_pair's_order": {"agree": 3, "disagree": 0}, "mean_difference": -0.0333, "mean_absolute_difference_as_percent_of_the_mean_size": 11.0, "mean_absolute_difference_in_changes_between_members_as_percent_of_their_mean_size": 2.4}, "optB88-vdW against rev-vdW-DF2": {"on_each_member's_sign": {"agree": 2, "disagree": 0, "too_close_to_tell": 1}, "on_each_pair's_order": {"agree": 3, "disagree": 0}, "mean_difference": 0.03, "mean_absolute_difference_as_percent_of_the_mean_size": 9.9, "mean_absolute_difference_in_changes_between_members_as_percent_of_their_mean_size": 3.5}, "RPBE against rev-vdW-DF2": {"on_each_member's_sign": {"agree": 2, "disagree": 0, "too_close_to_tell": 1}, "on_each_pair's_order": {"agree": 3, "disagree": 0}, "mean_difference": 0.157, "mean_absolute_difference_as_percent_of_the_mean_size": 71.4, "mean_absolute_difference_in_changes_between_members_as_percent_of_their_mean_size": 65.9}}}, {"quantity": "the barrier, as the rise from the reactants to the highest of them, the top and the products, in eV", "methods_and_checks": ["Plane-wave PAW DFT. rev-vdW-DF2 made the structures and vibrations, from starts that learned potentials proposed, and r²SCAN+rVV10, optB88-vdW and RPBE are single points on those structures. optB88-vdW is close kin to rev-vdW-DF2, so their agreement shows little, and RPBE has no dispersion, so it binds large fragments too weakly. A star marks what is adsorbed. Each fragment is alone in its cell on a clean face, where a film that grows is crowded and rough. Energies are electronic, with no zero-point energy unless they say so. Against 15 barriers of small molecules on Ru, Rh, Ir and NiAl, derived from measurements (three are those of functionals that match molecular beams, one of them RPBE), the mean absolute error was 0.41 eV (46% of the mean size) in rev-vdW-DF2, 0.50 (55%) in r²SCAN+rVV10, 0.35 (39%) in optB88-vdW and 0.16 (18%) in RPBE. On average rev-vdW-DF2 put the 7 from the gas 0.56 eV (77%) too low, the 5 splittings on the surface 0.29 eV (31%) too low and the 3 recombinations 0.28 eV (22%) too high. In rev-vdW-DF2, 29 differences between them of over 0.2 eV (0.87 on average) were 58% off, and 86% had the right sign. So rev-vdW-DF2 missed our pass mark (0.2 eV and 25%, with differences under 50% off and 85% right in sign). RPBE met it. Trends between faces are barely tested. No measured case had a halogen, a precursor or a large ligand, or was on Mo or a silicide. In all 26 whole reactions that were checked against tabulated enthalpies (of metal halides, carbonyls and RuO₄), all four methods put the way from the gaseous precursor to the film too far uphill, by a mean 1.6 to 1.9 eV a molecule (47% to 57% of the mean size). Their spread doesn't show this error, and how it's shared among the steps is unknown."], "members": [{"member": "Rh(100)", "rev-vdW-DF2": 0.44, "r²SCAN+rVV10": 0.4, "optB88-vdW": 0.45, "RPBE": 0.59}, {"member": "Rh(111)", "note": "The reactants are still whole on both sides of this saddle, so it only changes how they're bound.", "rev-vdW-DF2": 0.83, "r²SCAN+rVV10": 0.81, "optB88-vdW": 0.85, "RPBE": 1.25}, {"member": "Rh(211)", "note": "RhO(chd)* has a ring that lies on the slab, and holds its Rh by only one carbon, so it's well on the way to splitting. ", "rev-vdW-DF2": 0.12, "r²SCAN+rVV10": 0.13, "optB88-vdW": 0.14, "RPBE": 0.14}], "agreement": {"margin": 0.05, "all methods but RPBE": {"on_each_member's_sign": {"agree": 3, "disagree": 0}, "on_each_pair's_order": {"agree": 3, "disagree": 0}}, "all methods": {"on_each_member's_sign": {"agree": 3, "disagree": 0}, "on_each_pair's_order": {"agree": 3, "disagree": 0}}, "r²SCAN+rVV10 against rev-vdW-DF2": {"on_each_member's_sign": {"agree": 3, "disagree": 0}, "on_each_pair's_order": {"agree": 3, "disagree": 0}, "mean_difference": -0.0167, "mean_absolute_difference_as_percent_of_the_mean_size": 5.0, "mean_absolute_difference_in_changes_between_members_as_percent_of_their_mean_size": 7.0}, "optB88-vdW against rev-vdW-DF2": {"on_each_member's_sign": {"agree": 3, "disagree": 0}, "on_each_pair's_order": {"agree": 3, "disagree": 0}, "mean_difference": 0.0167, "mean_absolute_difference_as_percent_of_the_mean_size": 3.6, "mean_absolute_difference_in_changes_between_members_as_percent_of_their_mean_size": 1.4}, "RPBE against rev-vdW-DF2": {"on_each_member's_sign": {"agree": 3, "disagree": 0}, "on_each_pair's_order": {"agree": 3, "disagree": 0}, "mean_difference": 0.197, "mean_absolute_difference_as_percent_of_the_mean_size": 42.4, "mean_absolute_difference_in_changes_between_members_as_percent_of_their_mean_size": 56.3}}}]}